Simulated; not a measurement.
{"formula": "Mo2NCl8", "space_group": "P2/c", "property": "relaxed structure and formation energy", "method": {"name": "r²SCAN+U+rVV10 (U = 2.7 eV on Mo)", "program": "dft", "known_error": "On oxides and halides with a U in our tests, it missed measured formation enthalpies by 0.03 eV per atom and volumes by 2% on average. Its competing phases and elements may have used any of our builds. Put on one zero, their energies agreed within 0.13 meV per atom in nine of ten, but about one magnetic run in fifty ended in another state."}, "notes": ["The hull is built from a list of measured and predicted phases of these elements, in the same method. Most of those were relaxed by a learned potential and then loosely by DFT, which in a few left the potential's cell as it was.", "The energies of the metals with a U, and of O₂, F₂ and Cl₂, each have a shift that is fitted to measured formation enthalpies.", "A label such as Mo1 counts that element's sites, in the structure's order.", "The formation energy is relative to Mo's fitted energy, N₂ molecules and Cl₂'s fitted energy.", "A real form can lie above another if it is made at high pressure or temperature. DFT can also misrank two forms, as r²SCAN puts rutile above anatase, and hcp Co above bcc.", "The relaxed crystal is itself among the listed phases, one from the Materials Project.", "Its gap is called direct or indirect in the zone of the magnetic cell, which is twice as large as the crystal's primitive cell and folds its bands.", "r²SCAN+U+rVV10 can choose the wrong magnetic order, or give one to a crystal that really has none.", "A U can give moments to a compound with one d electron that really has none, as it does the metal SrVO₃, and VO₂, whose ions really pair."], "caution": "Some of these results are doubtful; see the notes after them.", "values": {"formation_energy_eV_per_atom": -0.767, "energy_above_hull_meV_per_atom": 199, "band_gap_eV": 1.0, "gap_is_direct": true, "least_direct_gap_eV": 1.0, "density_g_per_cm3": 2.97, "volume_Å3_per_atom": 24.88, "magnetic_order": "antiferromagnetic", "kind_of_order_is_decided_in_this_method": true, "net_moment_μB_per_formula_unit": 0.0, "dimensions_of_bonding": 1, "is_polar": false, "nearest_neighbours_Å": {"Mo–N": 1.67, "Mo–Cl": 2.25}, "neighbours": {"Mo1": "1 N at 1.67 Å and 5 Cl at 2.26 to 2.82 Å [MoNCl₅ octahedron, uneven bonds, angles 72 to 101°]", "Mo2": "1 N at 2.12 Å and 5 Cl (4 at 2.25 to 2.28 and 1 at 2.56 Å) [MoNCl₅ octahedron, uneven bonds, angles 81 to 98°]", "N": "2 Mo at 1.67 and 2.12 Å (175° apart)", "Cl1": "2 Mo at 2.54 Å (91° apart)", "Cl2": "2 Mo at 2.56 Å (125° apart)", "Cl3, Cl4, Cl6, Cl7, Cl8 and Cl9": "1 Mo at 2.25 to 2.28 Å", "Cl5": "2 Mo at 2.40 and 2.82 Å (87° apart)"}, "shortest_distances_of_other_pairs_Å": {"Mo–Mo": 3.62}, "lowest_mixture_of_other_formulas": [{"formula": "MoCl5", "space_group": "P-1", "share_of_atoms": 0.545, "formation_energy_eV_per_atom": -0.9, "structure_is_from": "the Materials Project"}, {"formula": "MoCl3", "space_group": "C2/m", "share_of_atoms": 0.364, "formation_energy_eV_per_atom": -1.308, "structure_is_from": "the Materials Project"}, {"formula": "N2", "share_of_atoms": 0.091}], "energy_above_that_mixture_meV_per_atom": 199}, "structure": {"cell": {"a": 10.021, "b": 6.267, "c": 17.819, "beta": 101.96}, "sites": [["Mo", "4g", 0.0598, 0.0486, 0.161], ["Mo", "4g", 0.3916, 0.176, 0.6245], ["N", "4g", 0.2018, 0.0567, 0.6416], ["Cl", "2e", 0, 0.7651, 0.25], ["Cl", "2f", 0.5, 0.0128, 0.25], ["Cl", "4g", 0.053, 0.3657, 0.1002], ["Cl", "4g", 0.1001, 0.1183, 0.9293], ["Cl", "4g", 0.1663, 0.1974, 0.2826], ["Cl", "4g", 0.2841, 0.3232, 0.5118], ["Cl", "4g", 0.3431, 0.4388, 0.7009], ["Cl", "4g", 0.4008, 0.3047, 0.8869], ["Cl", "4g", 0.4112, 0.1555, 0.0771]], "relaxed_in": "r²SCAN+U+rVV10 (U = 2.7 eV on Mo)", "before_relaxation": {"source": "a measured one from the Crystallography Open Database", "space_group": "Pc", "cell": {"a": 9.96, "b": 6.294, "c": 17.808, "beta": 101.82}, "sites": [["Mo", "2a", 0, 0.046, 0], ["Mo", "2a", 0.113, 0.048, 0.8218], ["Mo", "2a", 0.4505, 0.1816, 0.2858], ["Mo", "2a", 0.6642, 0.181, 0.5363], ["N", "2a", 0.2612, 0.0598, 0.3034], ["N", "2a", 0.8607, 0.0525, 0.5194], ["Cl", "2a", 0.0026, 0.3609, 0.0604], ["Cl", "2a", 0.056, 0.2349, 0.4124], ["Cl", "2a", 0.1103, 0.3609, 0.7616], ["Cl", "2a", 0.1563, 0.1241, 0.5894], ["Cl", "2a", 0.2245, 0.1954, 0.944], ["Cl", "2a", 0.3431, 0.3212, 0.1735], ["Cl", "2a", 0.396, 0.4378, 0.362], ["Cl", "2a", 0.457, 0.3079, 0.5474], ["Cl", "2a", 0.4707, 0.1444, 0.7412], ["Cl", "2a", 0.5596, 0.0044, 0.9114], ["Cl", "2a", 0.6475, 0.1527, 0.083], ["Cl", "2a", 0.6533, 0.3102, 0.2723], ["Cl", "2a", 0.7136, 0.4373, 0.4601], ["Cl", "2a", 0.7757, 0.3252, 0.6471], ["Cl", "2a", 0.8924, 0.1907, 0.8785], ["Cl", "2a", 0.958, 0.1255, 0.2312]]}}, "measured": ["Measured at an unlisted temperature, in space group Pc: a = 9.960 Å, b = 6.294 Å, c = 17.808 Å and β = 101.82° (Dinh et al., Zeitschrift für anorganische und allgemeine Chemie 628, 1921, 2002; COD 1536433). The relaxed volume is 0.2% larger. The relaxed crystal is more symmetric than the measured one: its cell's shape differs by strains of up to 0.6%, and its atoms are displaced by up to 0.09 Å."], "notes_on_the_results": {"notes": ["DFT reaches this structure both by itself and after a learned potential has taken the relaxation's first steps. No distortion of lower symmetry was looked for, except any that an order of spins or orbitals brings, so the crystal may be unstable against one.", "The crystal's relaxation began in space group Pc with 44 atoms in the primitive cell, and ended within 0.03 Å of the higher symmetry of space group P2/c.", "Through its 1 N and 5 Cl, Mo1 shares a face with 1 Mo, and a corner with 1 Mo (Mo–N–Mo 175°). Through its 1 N and 5 Cl, Mo2 shares corners with 2 Mo (Mo–N/Cl–Mo 125 to 175°).", "The strongest bonds, judged by their lengths, form chains, and the shortest contact between those is Cl–Cl at 3.32 Å.", "Another structure of this formula, one built by analogy with a form of W₂NCl₈, in space group P-1, lies 11 meV per atom below the crystal. That structure has a formation energy of −0.778 eV per atom and 24.1 Å³ per atom, and is listed with 11 atoms in its primitive cell. On its own mesh of k-points, that structure's gap is 0.7 eV in r²SCAN+U+rVV10 (a full calculation may find another magnetic order, and a gap that differs by about 1 eV).", "Occupations of the d shells' natural orbitals, out of 1 for each spin, with U = 2.7 eV on Mo: Mo1, majority 0.55, 0.51, 0.48, 0.44, 0.32 and minority 0.48 × 2, 0.45, 0.43, 0.31; Mo2, majority 0.96, 0.48, 0.43, 0.41, 0.40 and minority 0.44, 0.42, 0.32, 0.30, 0.23.", "The electrons with a U may settle in several states, and this is the lowest that a search found in this cell.", "The gap in r²SCAN+U+rVV10 may be too narrow, but a U on Mo or W can also open a gap in a crystal that is really a metal."]}, "run_times": {"relaxation_and_ground_state": ["The learned potential PET-MAD, first guess at the structure, which DFT may not use (44 atoms): 12 s on 4 vCPUs (Intel Xeon).", "r²SCAN+U+rVV10 single point, 29 runs: from 18 s (44 atoms, 18 k-points, light settings) to 2.4 min (44 atoms, 48 k-points, spin-polarised) on 16 vCPUs, summing to 38 min.", "r²SCAN+U+rVV10 search for the lowest filling of the orbitals, 3 runs (spin-polarised, light settings): from 95 s (88 atoms, 2 k-points) to 14 min (44 atoms, 4 k-points) on 16 vCPUs (AMD EPYC), summing to 29 min.", "r²SCAN+U+rVV10 relaxation, 6 runs (spin-polarised): from 68 s (44 atoms, 8 k-points, 7 steps) to 2.9 min (44 atoms, 18 k-points, 11 steps) on 16 vCPUs (AMD EPYC), summing to 12 min.", "r²SCAN+U+rVV10 single point with band energies, 2 runs (88 atoms, 24 k-points, spin-polarised): 6.9 min (bands at 23 k-points) and 11 min (bands at 80 k-points) on 16 vCPUs.", "Together these used 26 vCPU-hours."]}}